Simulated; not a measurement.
{"formula": "BaNi3FeO8", "space_group": "C2/m", "property": "relaxed structure and formation energy", "method": {"name": "r²SCAN+U (U = 2.4 eV on Ni and 2.5 eV on Fe)", "program": "dft", "known_error": "On oxides and halides with a U in our tests, it missed measured formation enthalpies by 0.03 eV per atom and volumes by 1% on average. Its competing phases and elements may have used one too. Put on one zero, their energies agreed within 0.13 meV per atom in nine of ten, but about one magnetic run in fifty ended in another state."}, "notes": ["A learned potential took the relaxation's first steps, and DFT finished it. No distortion of lower symmetry was looked for, except any that an order of spins or orbitals brings, so the crystal may be unstable against one.", "The hull is built from a list of measured and predicted phases of these elements, in the same method. Most of those were relaxed by a learned potential and then loosely by DFT, which in a few left the potential's cell as it was.", "The energies of the metals with a U, and of O₂, F₂ and Cl₂, each have a shift that is fitted to measured formation enthalpies.", "A label such as Ni1 counts that element's sites, in the structure's order.", "The formation energy is relative to bcc Ba, Ni's fitted energy, Fe's fitted energy and O₂'s fitted energy.", "Our list of phases has no other structure of this formula, so none was compared.", "Its gap is called direct or indirect in the zone of the magnetic cell, which is twice as large as the crystal's primitive cell and folds its bands.", "In our tests on oxides, the gap in r²SCAN with a U missed measured ones by 0.5 eV on average, and was about as often too wide as too narrow.", "r²SCAN+U can choose the wrong magnetic order, or give one to a crystal that really has none.", "With a U, an order of the d orbitals can distort a crystal far more than it really does."], "caution": "Some of these results are doubtful; see the notes after them.", "values": {"formation_energy_eV_per_atom": -1.38, "energy_above_hull_meV_per_atom": 59, "band_gap_eV": 0.8, "gap_is_direct": false, "least_direct_gap_eV": 1.06, "density_g_per_cm3": 4.58, "volume_Å3_per_atom": 13.86, "magnetic_order": "antiferromagnetic", "kind_of_order_is_decided_in_this_method": true, "net_moment_μB_per_formula_unit": 0.0, "dimensions_of_bonding": 3, "is_polar": false, "nearest_neighbours_Å": {"Ni–O": 1.88, "Fe–O": 1.99, "Ba–O": 2.69}, "neighbours": {"Ba": "6 O at 2.69 Å", "Ni1": "6 O (4 at 1.89 and 2 at 2.10 Å) [NiO₆ octahedron, uneven bonds, angles 80 to 100°]", "Ni2": "6 O at 1.88 Å [NiO₆ octahedron, angles 82 to 98°]", "Fe": "6 O (4 at 1.99 and 2 at 2.03 Å) [FeO₆ octahedron, angles 81 to 99°]", "O1": "3 Ni (2 at 1.88 and 1 at 2.10 Å)", "O2 and O3": "2 Ni at 1.88 to 1.89 Å, 1 Fe at 1.99 to 2.03 Å and 1 Ba at 2.69 Å"}, "shortest_distances_of_other_pairs_Å": {"Ni–Ni": 2.83, "Ni–Fe": 2.83, "Ba–Ni": 3.56}, "lowest_mixture_of_other_formulas": [{"formula": "BaNiO3", "space_group": "P6_3/mmc", "share_of_atoms": 0.385, "formation_energy_eV_per_atom": -1.875, "structure_is_from": "the Materials Project"}, {"formula": "NiFe2O4", "space_group": "Imma", "share_of_atoms": 0.269, "formation_energy_eV_per_atom": -1.598, "structure_is_from": "the Materials Project"}, {"formula": "Ni7O8", "space_group": "Fm-3m", "share_of_atoms": 0.247, "formation_energy_eV_per_atom": -1.166, "structure_is_from": "our own calculations"}, {"formula": "O2", "share_of_atoms": 0.099}], "energy_above_that_mixture_meV_per_atom": 59}, "structure": {"cell": {"a": 10.076, "b": 5.657, "c": 7.162, "beta": 118.02}, "sites": [["Ba", "2a", 0, 0, 0], ["Ni", "2c", 0, 0, 0.5], ["Ni", "4f", 0.25, 0.25, 0.5], ["Fe", "2d", 0, 0.5, 0.5], ["O", "4i", 0.2361, 0, 0.6626], ["O", "4i", 0.272, 0, 0.3433], ["O", "8j", 0.0395, 0.2377, 0.3478]], "relaxed_in": "r²SCAN+U (U = 2.4 eV on Ni and 2.5 eV on Fe)", "before_relaxation": {"source": "a calculated one, made by putting other elements into a structure from the Materials Project or the Crystallography Open Database and relaxing it with the learned potential PET-OMat", "space_group": "R-3m", "cell": {"a": 5.762, "c": 19.168}, "sites": [["Ba", "3a", 0, 0, 0], ["Ni", "9d", 0.5, 0, 0.5], ["Fe", "3b", 0, 0, 0.5], ["O", "6c", 0, 0, 0.2181], ["O", "18h", 0.1582, 0.8418, 0.1149]]}}, "notes_on_the_results": {"notes": ["The crystal's relaxation began in space group R-3m with 13 atoms in the primitive cell, and didn't keep that symmetry.", "Through its 6 O, Ba shares edges with 6 Ni, and corners with 6 Fe. Through its 6 O, each Ni shares edges with 2 Ba, 4 Ni and 2 Fe. Through its 6 O, Fe shares edges with 6 Ni, and corners with 6 Ba.", "The starting structure's symmetry leaves electrons in a partly filled degenerate level, so strains that split it were tried too, and led to this state.", "Occupations of the d shells' natural orbitals, out of 1 for each spin, with U = 2.5 eV on Fe and 2.4 eV on Ni: Ni2, 1.00 × 2, 0.99, 0.55, 0.52 in both spins; Ni1, majority 1.00, 0.99 × 3, 0.60 and minority 1.00, 0.99 × 2, 0.36, 0.26; Fe, majority 1.00 × 3, 0.99 × 2 and minority 0.28, 0.26, 0.10, 0.07 × 2.", "The electrons with a U may settle in several states, and this is the lowest that a search found in this cell. The orbitals with a U have less symmetry than the starting structure, and the atoms were free to follow."]}, "run_times": {"relaxation_and_ground_state": ["The learned potential PET-OMat, first guess at the structure, which DFT may not use (13 atoms): 6 s on 4 vCPUs (AMD EPYC).", "r²SCAN+U single point, 50 runs: from 11 s (13 atoms, 100 k-points, light settings) to 2.6 min (13 atoms, 4×4×4 k-mesh, spin-polarised) on 4 vCPUs (AMD EPYC), summing to 23 min.", "r²SCAN+U single point, 27 runs (spin-polarised): from 10 s (26 atoms, 36 k-points, light settings) to 65 s (52 atoms, 36 k-points, light settings) on 16 vCPUs, summing to 14 min.", "r²SCAN+U search for the lowest filling of the orbitals, 5 runs (spin-polarised, light settings): from 28 s to 1.8 min (both of those: 13 atoms, 16 k-points) on 4 vCPUs (AMD EPYC), summing to 4.8 min.", "r²SCAN+U relaxation, 12 runs (spin-polarised): from 30 s (13 atoms, 245 k-points, 6 steps) to 2.2 min (26 atoms, 288 k-points, 2 steps) on 16 vCPUs (AMD EPYC), summing to 14 min.", "r²SCAN+U single point (13 atoms, 4×4×4 k-mesh, spin-polarised): 3.6 min on 4 vCPUs (AMD EPYC).", "r²SCAN+U single point with band energies, 3 runs (26 atoms, 120 k-points, spin-polarised): from 30 s (bands at 15 k-points) to 86 s (bands at 146 k-points) on 16 vCPUs (AMD EPYC), summing to 2.7 min.", "Together these used 10 vCPU-hours."]}}